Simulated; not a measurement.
{"formula": "NiPS3", "space_group": "C2/m", "property": "infrared spectrum", "method": {"name": "r²SCAN+rVV10, from the harmonic vibrations at Γ and the Born charges, with those charges from Berry phases, and with the electronic permittivity in PBEsol+U (U = 6.2 eV on Ni)", "program": "dft", "known_error": "In our tests of r²SCAN on 200 measured infrared and Raman lines of 41 crystals, half of the frequencies were within 1.6% and nine in ten within 7%, soft ones worst, but no intensity was compared with a measurement; none of those tests was on a magnet."}, "notes": ["By symmetry, the optical modes are 8Ag + 7Bg, seen in Raman spectra alone; and 5Au + 7Bu, seen in infrared spectra alone.", "Only a few kinds of bond are examined in naming a mode's motion, so it may also stretch others.", "The lines are at their harmonic, transverse frequencies. Stability away from Γ wasn't calculated. Intensities are areas, averaged over directions and for a mole of the formula as it's written. A relative one has the largest as 100, and is null where symmetry forbids the line. Brackets give the direction of the field that is absorbed. Only the main shares of the kinetic energy are given.", "The remaining notes are on the crystal's structure and ground state.", "Without a U, the gap in r²SCAN+rVV10 of a compound with moments on an open d shell can be several times too narrow.", "r²SCAN+rVV10 can choose the wrong magnetic order, or give one to a crystal that really has none."], "caution": "Some of these results are doubtful; see the notes after them.", "structure": {"cell": {"a": 5.806, "b": 10.053, "c": 6.628, "beta": 106.88}, "sites": [["Ni", "4g", 0, 0.1666, 0], ["P", "4i", 0.4424, 0, 0.8295], ["S", "4i", 0.2384, 0, 0.241], ["S", "8j", 0.2516, 0.3287, 0.2403]], "relaxed_in": "r²SCAN+rVV10", "starting_structure": "a calculated one from the Materials Project"}, "values": {"infrared_active_lines": 12, "strongest_line_cm-1": 569, "its_intensity_km_per_mol": 385, "total_intensity_km_per_mol": 1080, "highest_polar_longitudinal_frequency_cm-1": 592, "lines": [{"frequency_cm-1": 117, "symmetry": "Bg", "relative_intensity": null, "raman_active": true, "kinetic_energy": "Ni 76%, S 24%"}, {"frequency_cm-1": 132, "symmetry": "Ag", "relative_intensity": null, "raman_active": true, "kinetic_energy": "S 71%, Ni 20%", "motion": "turns P₂S₆ groups"}, {"frequency_cm-1": 133, "symmetry": "Bg", "relative_intensity": null, "raman_active": true, "kinetic_energy": "S 74%, Ni 16%", "motion": "turns P₂S₆ groups"}, {"frequency_cm-1": 160, "symmetry": "Bu (⊥ b)", "relative_intensity": 0, "raman_active": false, "kinetic_energy": "Ni 50%, P 41%"}, {"frequency_cm-1": 175, "symmetry": "Ag", "relative_intensity": null, "raman_active": true, "kinetic_energy": "Ni 73%, S 24%"}, {"frequency_cm-1": 180, "symmetry": "Bg", "relative_intensity": null, "raman_active": true, "kinetic_energy": "Ni 76%, S 21%"}, {"frequency_cm-1": 184, "symmetry": "Au (∥ b)", "relative_intensity": 18, "raman_active": false, "kinetic_energy": "S 48%, Ni 47%", "motion": "stretches Ni–S"}, {"frequency_cm-1": 187, "symmetry": "Bu (⊥ b)", "relative_intensity": 15, "raman_active": false, "kinetic_energy": "S 48%, Ni 46%", "motion": "stretches Ni–S"}, {"frequency_cm-1": 194, "symmetry": "Au (∥ b)", "relative_intensity": 2, "raman_active": false, "kinetic_energy": "S 73%, Ni 16%", "motion": "bends P₂S₆ groups"}, {"frequency_cm-1": 194, "symmetry": "Bu (⊥ b)", "relative_intensity": 2, "raman_active": false, "kinetic_energy": "S 73%, Ni 16%", "motion": "bends P₂S₆ groups"}, {"frequency_cm-1": 223, "symmetry": "Bg", "relative_intensity": null, "raman_active": true, "kinetic_energy": "S 78%, Ni 21%", "motion": "turns P₂S₆ groups"}, {"frequency_cm-1": 234, "symmetry": "Au (∥ b)", "relative_intensity": 0, "raman_active": false, "kinetic_energy": "S 100%", "motion": "bends P₂S₆ groups"}, {"frequency_cm-1": 236, "symmetry": "Bg", "relative_intensity": null, "raman_active": true, "kinetic_energy": "S 83%", "motion": "bends P₂S₆ groups"}, {"frequency_cm-1": 237, "symmetry": "Ag", "relative_intensity": null, "raman_active": true, "kinetic_energy": "S 85%", "motion": "bends P₂S₆ groups"}, {"frequency_cm-1": 255, "symmetry": "Ag", "relative_intensity": null, "raman_active": true, "kinetic_energy": "S 99%", "motion": "bends P₂S₆ groups"}, {"frequency_cm-1": 263, "symmetry": "Bu (⊥ b)", "relative_intensity": 18, "raman_active": false, "kinetic_energy": "S 86%", "motion": "bends P₂S₆ groups"}, {"frequency_cm-1": 266, "symmetry": "Au (∥ b)", "relative_intensity": 18, "raman_active": false, "kinetic_energy": "S 86%", "motion": "bends P₂S₆ groups"}, {"frequency_cm-1": 273, "symmetry": "Bu (⊥ b)", "relative_intensity": 7, "raman_active": false, "kinetic_energy": "S 63%, P 20%, Ni 17%", "motion": "bends P₂S₆ groups"}, {"frequency_cm-1": 280, "symmetry": "Bg", "relative_intensity": null, "raman_active": true, "kinetic_energy": "S 81%, P 19%", "motion": "bends P₂S₆ groups"}, {"frequency_cm-1": 282, "symmetry": "Ag", "relative_intensity": null, "raman_active": true, "kinetic_energy": "S 81%, P 18%", "motion": "bends P₂S₆ groups"}, {"frequency_cm-1": 383, "symmetry": "Ag", "relative_intensity": null, "raman_active": true, "kinetic_energy": "S 86%"}, {"frequency_cm-1": 436, "symmetry": "Bu (⊥ b)", "relative_intensity": 2, "raman_active": false, "kinetic_energy": "S 76%, P 23%", "motion": "stretches P–S symmetrically"}, {"frequency_cm-1": 555, "symmetry": "Ag", "relative_intensity": null, "raman_active": true, "kinetic_energy": "P 60%, S 39%", "motion": "stretches P–S antisymmetrically"}, {"frequency_cm-1": 557, "symmetry": "Bg", "relative_intensity": null, "raman_active": true, "kinetic_energy": "P 60%, S 39%", "motion": "stretches P–S antisymmetrically"}, {"frequency_cm-1": 569, "symmetry": "Bu (⊥ b)", "relative_intensity": 100, "raman_active": false, "kinetic_energy": "P 59%, S 41%", "motion": "stretches P–S antisymmetrically"}, {"frequency_cm-1": 573, "symmetry": "Au (∥ b)", "relative_intensity": 99, "raman_active": false, "kinetic_energy": "P 59%, S 41%", "motion": "stretches P–S antisymmetrically"}, {"frequency_cm-1": 574, "symmetry": "Ag", "relative_intensity": null, "raman_active": true, "kinetic_energy": "P 84%, S 16%"}]}, "ground_state": {"method": "r²SCAN+rVV10", "program": "dft", "energy_above_hull_meV_per_atom": 0, "magnetic_order": "antiferromagnetic"}, "notes_on_the_results": {"notes": ["HSE06 gave no electronic permittivity. The response to a field didn't converge with the k-points of our usual mesh, and no finer one was run. So PBEsol stood in for HSE06, with a U of 6.2 eV on Ni. In our tests PBEsol+U's value was 8 to 34% above HSE06's in seven magnets, and 81% in one with a narrow gap, so it doesn't compare well with another crystal's in HSE06.", "The second strongest line, at 573 cm⁻¹, is 99% as strong as the strongest, so a small error could make them change places.", "The Born charges, as means over directions and each element's atoms, are 1.24 for Ni, 2.16 for P and −1.13 for S. A line's dipole needn't follow from the mean Born charges, since their principal values run from 0.68 to 1.54 for Ni, from 0.61 to 2.93 for P and from −1.86 to −0.37 for S."]}, "run_times": {"this_property": ["r²SCAN+rVV10 finite-difference Γ-point phonons with their ground state (20 atoms, 48 k-points, spin-polarised): 27 min on 16 vCPUs (AMD EPYC).", "r²SCAN+rVV10 single point with Berry-phase polarisation, 18 runs (20 atoms, 75 k-points, spin-polarised): 79 s to 3.8 min each on 16 vCPUs (AMD EPYC), summing to 47 min.", "HSE06 single point (20 atoms, 12 k-points, spin-polarised): 22 s on 16 vCPUs (AMD EPYC).", "HSE06 DFPT permittivity and Born charges with their ground state (20 atoms, 12 k-points, spin-polarised): 30 min on 32 vCPUs (AMD EPYC).", "PBEsol+U single point (20 atoms, 24 k-points, spin-polarised): 15 s on 4 vCPUs (AMD EPYC).", "PBEsol+U single point (20 atoms, 96 k-points, spin-polarised): 16 s on 16 vCPUs (AMD EPYC).", "PBEsol+U single point with band energies, 3 runs (20 atoms, 96 k-points, spin-polarised): from 18 s (bands at 45 k-points) to 27 s (bands at 78 k-points) on 16 vCPUs (AMD EPYC), summing to 65 s.", "PBEsol+U DFPT permittivity and Born charges with their ground state (20 atoms, 12 k-points, spin-polarised): 1.7 min on 16 vCPUs (AMD EPYC).", "PBEsol+U DFPT permittivity and Born charges with their ground state (20 atoms, 48 k-points, 480-point k-mesh for the field's response in a reduced basis, spin-polarised): 5.3 min on 32 vCPUs (AMD EPYC).", "Together these used 39 vCPU-hours."]}}